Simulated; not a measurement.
{"formula": "InGa2Sb3", "space_group": "Cc", "property": "Seebeck coefficient against doping and temperature", "of": {"carriers": "electrons"}, "method": {"name": "Boltzmann equation at a constant relaxation time, on HSE06's bands with spin–orbit coupling, as our own script fitted them to its levels and r²SCAN's", "program": "The DFT code and BoltzTraP2 26.3.1", "known_error": "In our tests on five undoped semimetals at 300 K, it had the wrong sign in two, and missed the measured coefficients by 8 to 79 μV/K, while it gave another, Fe₂VAl, a false gap of about 1 eV. In later tests with the DFT code on ScAs and WSi₂, whose bands overlap by over 1 eV, it had the right signs, and missed their small coefficients by up to 7 μV/K. In our tests on 16 doped crystals with gaps under 1 eV in r²SCAN, it missed 66 measured coefficients by 20 μV/K in the median, and nine in ten by under 70."}, "notes": ["BoltzTraP2 interpolated the bands from 276 k-points that symmetry leaves distinct, and misses further points near the edges by about 3 meV.", "Each mass is that of one parabolic band with as many electrons and the same conductivity or Seebeck coefficient. Those are of the electrons alone, and count the undoped crystal's own among them.", "The values without an axis are for grains of all orientations side by side. In so low a symmetry the axes are the conductivity's principal ones, which are found anew at each doping and temperature.", "While one sign of carrier conducts, the coefficient depends on how the relaxation time changes with energy, and not on its length. The second set of values has scattering in proportion to the density of states, which in doped crystals missed measurements by more, nearly always falling short, and sometimes had the wrong sign.", "Doping only moves the Fermi level in the static crystal's bands, which is crude at 10²¹ per cm³. Phonon drag and polarons are left out, and whether the crystal can be so doped or so heated isn't calculated.", "The remaining notes are on the crystal's structure and ground state.", "The ground state's two gaps alone don't show whether spin–orbit coupling has inverted the bands.", "With spin–orbit coupling a gap in r²SCAN+rVV10 is usually too narrow, unless the bands are inverted, so it needn't be nearer the real one than the gap without."], "caution": "Some of these results are doubtful; see the notes after them.", "structure": {"cell": {"a": 7.64, "b": 13.249, "c": 7.629, "beta": 109.3}, "sites": [["In", "4a", 0, 0.0855, 0], ["Ga", "4a", 0.0002, 0.4168, -0.0002], ["Ga", "4a", 0.4995, 0.246, 0.9993], ["Sb", "4a", 0.3652, 0.4079, 0.1119], ["Sb", "4a", 0.3684, 0.2412, 0.6294], ["Sb", "4a", 0.3898, 0.0817, 0.1312]], "relaxed_in": "r²SCAN+rVV10", "starting_structure": "a calculated one from the Alexandria database"}, "values": {"net_doping_per_cm3": [1e+18, 1e+19, 1e+20, 1e+21], "seebeck_coefficient_microvolt_per_K": {"300 K": [-96, -57, -81, null], "600 K": [-192, -144, -132, null], "900 K": [-279, -233, -170, null]}, "seebeck_coefficient_with_scattering_by_density_of_states_microvolt_per_K": {"300 K": [-44, 31, -4, null], "600 K": [-103, 7, 55, null], "900 K": [-161, -36, 52, null]}, "seebeck_coefficient_by_axis_microvolt_per_K": {"best conducting": {"300 K": [-97, -59, -82, null], "600 K": [-194, -148, -134, null], "900 K": [-286, -239, -173, null]}, "second": {"300 K": [-95, -59, -78, null], "600 K": [-190, -144, -130, null], "900 K": [-277, -232, -170, null]}, "third": {"300 K": [-97, -53, -82, null], "600 K": [-191, -141, -131, null], "900 K": [-273, -228, -166, null]}}, "conductivity_over_relaxation_time_1e18_per_ohm_m_s": {"300 K": [0.66, 3.7, 20, null], "600 K": [0.55, 3.3, 19, null], "900 K": [0.48, 2.7, 18, null]}, "conductivity_over_relaxation_time_by_axis_1e18_per_ohm_m_s": {"best conducting": {"300 K": [0.67, 3.8, 21, null], "600 K": [0.56, 3.4, 20, null], "900 K": [0.49, 2.8, 19, null]}, "second": {"300 K": [0.66, 3.7, 19, null], "600 K": [0.55, 3.2, 18, null], "900 K": [0.47, 2.7, 17, null]}, "third": {"300 K": [0.65, 3.6, 19, null], "600 K": [0.55, 3.2, 18, null], "900 K": [0.47, 2.6, 17, null]}}, "undoped_seebeck_coefficient_microvolt_per_K": {"300 K": -538, "600 K": -268, "900 K": -208}, "undoped_seebeck_coefficient_with_scattering_by_density_of_states_microvolt_per_K": {"300 K": -651, "600 K": -314, "900 K": -217}, "undoped_seebeck_coefficient_by_axis_microvolt_per_K": {"best conducting": {"300 K": -536, "600 K": -267, "900 K": -216}, "second": {"300 K": -519, "600 K": -265, "900 K": -206}, "third": {"300 K": -558, "600 K": -272, "900 K": -203}}, "undoped_conductivity_over_relaxation_time_1e18_per_ohm_m_s": {"300 K": 0.00032, "600 K": 0.043, "900 K": 0.27}, "undoped_conductivity_over_relaxation_time_by_axis_1e18_per_ohm_m_s": {"best conducting": {"300 K": 0.00032, "600 K": 0.043, "900 K": 0.27}, "second": {"300 K": 0.00032, "600 K": 0.043, "900 K": 0.27}, "third": {"300 K": 0.00032, "600 K": 0.043, "900 K": 0.27}}, "undoped_carriers_of_each_sign_per_cm3": {"300 K": 350000000000000.0, "600 K": 6e+16, "900 K": 5.8e+17}, "fermi_level_above_the_conduction_band_bottom_eV": {"300 K": [0.1, 0.32, 0.47, null], "600 K": [0.06, 0.26, 0.45, null], "900 K": [-0.01, 0.18, 0.41, null]}, "conductivity_mass_in_electron_masses": {"300 K": [0.043, 0.077, 0.14, null], "600 K": [0.051, 0.087, 0.15, null], "900 K": [0.077, 0.1, 0.16, null]}, "seebeck_mass_in_electron_masses": {"300 K": [0.034, 0.09, 0.61, null], "600 K": [0.045, 0.13, 0.55, null], "900 K": [0.1, 0.2, 0.53, null]}, "highest_power_factor_over_relaxation_time_1e10_W_per_m_K2_s": {"300 K": 13, "600 K": 34, "900 K": 57}, "doping_at_that_power_factor_per_cm3": {"300 K": 1e+20, "600 K": 1e+20, "900 K": 2e+20}, "seebeck_coefficient_at_that_power_factor_microvolt_per_K": {"300 K": -82, "600 K": -114, "900 K": -135}, "with_a_coefficient_of_at_least_100_microvolt_per_K": {"highest_power_factor_over_relaxation_time_1e10_W_per_m_K2_s": {"300 K": 10}, "doping_at_that_power_factor_per_cm3": {"300 K": 4e+19}, "seebeck_coefficient_at_that_power_factor_microvolt_per_K": {"300 K": -100}}, "gap_of_these_bands_eV": 0.4}, "ground_state": {"method": "r²SCAN+rVV10", "program": "dft", "energy_above_hull_meV_per_atom": 7, "magnetic_order": "none"}, "notes_on_the_results": {"notes": ["The bands are r²SCAN's, corrected by a fit to HSE06's own levels at 38 k-points. Near the edges the fit misses a point that is left out of it by about 6 meV, on average.", "The bands have a gap of 0.40 eV, against a gap of 0.11 eV in r²SCAN with spin–orbit coupling. HSE06 was made self-consistent on a thin k-mesh, which can widen a narrow gap by about 0.05 eV.", "Within 0.3 eV of their bottom, the conduction bands have minima at Γ (one valley).", "The undoped crystal's own electrons and holes change the coefficient by 10 μV/K or more up to 10¹⁸ per cm³ at 900 K, and the second set's often at heavier doping and lower temperature too. Those values hang on the gap, and on giving electrons and holes the same relaxation time.", "The undoped values hang on the gap, and the coefficient above all on the assumption that electrons and holes have the same relaxation time. At 300 and 600 K they hold only for a perfect crystal, since a real one's defects can outnumber so few carriers.", "A null Seebeck coefficient at one doping is where the Fermi level would lie over 0.5 eV beyond the gap, which wasn't calculated.", "The highest power factor is sought among the dopings of 10¹⁷ to 10²¹ per cm³ that give the coefficient the carriers' own sign, and leave the Fermi level within 0.5 eV of the gap. At 900 K it is still rising at one of those limits. At 300 K its coefficient is under 100 μV/K in size, so the carriers' own conduction of heat would leave a poor thermoelectric.", "The remaining notes are on the crystal's structure and ground state.", "In r²SCAN+rVV10, a gap as narrow as this crystal's is often half the real one, or less."]}, "run_times": {"this_property": ["r²SCAN single point, 2 runs (12 atoms): 6 s (3×3×3 k-mesh) and 38 s (5×5×5 k-mesh) on 4 vCPUs.", "r²SCAN single point with band energies, 3 runs (12 atoms, 4×4×4 k-mesh): from 14 s (bands at 5 k-points) to 68 s (bands at 94 k-points) on 4 vCPUs, summing to 1.7 min.", "r²SCAN+SOC single point with band energies, 8 runs (12 atoms, 60 k-points): from 34 s (bands at 7 k-points) to 1.7 min (bands at 67 k-points) on 16 vCPUs (AMD EPYC), summing to 8.7 min.", "Gaussian-process model of a hybrid's correction to the bands, 3 runs: 1 to 2 s each on 4 vCPUs (AMD EPYC), summing to 5 s.", "HSE06+SOC single point with band energies, 4 runs (12 atoms, 18 k-points, light settings): from 2.5 min (bands at 6 k-points) to 5.3 min (bands at 9 k-points) on 32 vCPUs (AMD EPYC), summing to 14 min.", "BoltzTraP2, band interpolation and Boltzmann transport (12 atoms, 16 bands, 276 irreducible k-points): 14 s on 4 vCPUs (AMD EPYC).", "BoltzTraP2, band interpolation and search for valleys (12 atoms, 16 bands, 276 irreducible k-points): 10 s on 4 vCPUs (AMD EPYC).", "Together these used 10 vCPU-hours."]}}